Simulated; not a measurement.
{"formula": "NiPdF2", "space_group": "R-3m", "property": "optical response and colour of a metal", "method": {"name": "r²SCAN+U+rVV10 (U = 2.4 eV on Ni)", "program": "dft", "known_error": "In our tests on 21 metals, its reflectance near 633 nm missed the measured one by 4 percentage points in the median, but by 19 to 28 in copper, TiN and AuAl₂, and in an earlier test by 38 in VN."}, "notes": ["The spectrum is that of independent particles, without local fields or spin–orbit coupling. The free electrons' damping isn't calculated, but taken as 0.1 eV. The transitions between bands are smeared by 0.1 eV, and their lifetimes, which would smooth peaks and dips, are left out.", "A reflectance is a flat surface's at normal incidence, and the colour is that of its mirror reflection in daylight. They and ε are means over polarisations. The film is free-standing and has that mean ε, and the sunlight is AM1.5G. The sphere is far smaller than the wavelength, and a value for a range is a mean over photon energy.", "These are the figures of the magnetic order that is given, and can change much with that order. The plasma energy and colour can be far off if the moments are false. Its magnetic order, with its orbitals, has less symmetry than the structure, and so adds to any difference between polarisations. Domains, or warmth, would average that part out.", "The lowest plasmon is taken as the first energy at which ε₁ rises through zero with an ε₂ under 2, or under 5 if that zero is sharp. The strongest peak of energy loss can lie far higher.", "The remaining notes are on the crystal's structure and ground state.", "r²SCAN+U+rVV10 can choose the wrong magnetic order, or give one to a crystal that really has none."], "caution": "The crystal's structure or ground state is in some doubt; see the notes after the results.", "values": {"unscreened_plasma_energy_of_free_electrons_eV": 3.12, "least_unscreened_plasma_energy_over_polarisations_eV": 0.09, "polarisation_of_plasmon_and_onset": "across c", "lowest_plasmon_eV": 3.78, "interband_onset_eV": null, "width_of_clear_window_above_plasmon_eV": 0.0, "reflectance_percent": {"450 nm": 33, "550 nm": 42, "633 nm": 47, "650 nm": 48}, "permittivity_at_633_nm": {"ε1": -2.1, "ε2": 4.3}, "interband_ε2": {"0.5 eV": 31, "0.75 eV": 22, "1 eV": 7.2, "1.25 eV": 4.7, "1.5 eV": 6.8, "2 eV": 4.1, "3 eV": 2.3, "5 eV": 0.98}, "plasmonic_quality_−ε1/ε2_at_633_nm": 0.48, "colour_CIELAB": {"L*": 71, "a*": 2, "b*": 11, "C*": 12}, "sunlight_absorbed_by_an_opaque_piece_percent": 53, "daylight_through_a_10_nm_film_percent": 71, "width_of_hyperbolic_range_eV": 0.68, "absorption_of_a_small_sphere_in_water_um2_per_um3": {"400 to 700 nm": 47, "700 to 1350 nm": 9.1}, "mean_interband_ε2_from_800_to_2500_nm": 13}, "structure": {"cell": {"a": 2.869, "c": 23.519}, "sites": [["Ni", "3a", 0, 0, 0], ["Pd", "3b", 0, 0, 0.5], ["F", "6c", 0, 0, 0.3793]], "relaxed_in": "r²SCAN+U+rVV10 (U = 2.4 eV on Ni)", "starting_structure": "a calculated one from the Alexandria database"}, "ground_state": {"method": "r²SCAN+U+rVV10", "program": "dft", "energy_above_hull_meV_per_atom": 533, "magnetic_order": "antiferromagnetic", "kind_of_order_is_decided_in_this_method": false}, "notes_on_the_results": {"notes": ["The free electrons' plasma energy is 3.12 eV (3.8 across c and 0.1 along c). The plasmon is given for light polarised across c, where the crystal conducts best. With the transitions between bands, the lowest plasmon lies at 3.78 eV, where that polarisation's ε₁ rises through zero and ε₂, with the free electrons' part, is 1.4. By axis, the lowest plasmons are: 3.78 eV across c and none under 8 eV along c.", "Up to 8 eV, the mean ε₂ of the transitions between bands has local peaks of 32 at 0.6 eV, 6.9 at 1.5 eV and 1.5 at 5.7 eV. For light polarised across c, the ε₂ of the transitions between bands is already over 1 at 0.3 eV, the lowest energy that is looked at, so no onset is given. But it falls under 1 higher up. Counting only energies below 5 eV, it stays there longest from 4.67 eV, and that stretch ends at 5.40 eV. It is over 1 at the plasmon, so no clear window, in which it would stay under 1, opens there.", "At 633 nm, by axis, ε is −5.3 + 4.8i across c and 4.4 + 3.3i along c. Depending on the polarisation, it reflects 62% across c and 19% along c, a contrast of 43 points.", "Between 0.5 and 5 eV, a small sphere of it in water absorbs with its most prominent peak at 2.36 eV, where its cross-section for each volume is 57 μm² per μm³ and ε is −2.8 + 3.0i for the polarisation that absorbs most. The sphere's plasmon needs ε₁ near −3.5 and a small ε₂.", "From 1.64 eV to 2.32 eV the crystal is hyperbolic: ε₁ is negative for one polarisation and positive for another, and in both larger in size than ε₂. The loss matters least at 2.12 eV, where ε is −4.4 + 3.9i across c and 3.2 + 2.7i along c. Its lower end is set by the negative ε₁, and just beyond it ε is −7.3 + 7.3i across c. Its upper end is set by the negative ε₁, and just beyond it ε is −3.0 + 3.1i across c. The next widest such range is from 0.75 to 1.34 eV.", "The remaining notes are on the crystal's structure and ground state.", "The crystal's strongest bonds, judged by their lengths, formed layers before its relaxation, and now form a three-dimensional network.", "The magnetic order is undecided, since the lowest states are too close to rank with confidence.", "The crystal comes out as a metal with its U, which suits insulators: a U favours moments, and an order of charges or orbitals that would open a gap can be missed."]}, "run_times": {"this_property": ["r²SCAN+U+rVV10 single point with independent-particle optics (8 atoms, 2,700 k-points, 108 bands, k·p interpolation between the k-points, spin-polarised): 2.9 min on 16 vCPUs (AMD EPYC)."]}}